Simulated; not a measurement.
{"formula": "Rb2ZrI4Br2", "space_group": "I4/mmm", "property": "band gap under pressure", "method": {"name": "r²SCAN+rVV10, from cells of slightly less and more volume with the shape and atoms relaxed, at 0 K", "program": "dft", "known_error": "In our tests of r²SCAN on nine mostly stiff crystals without moments, the gap's dE/d ln V was on average 1.0 eV from the measured one and its dE/dP 7 meV per GPa, though a soft crystal's error per GPa can be many times that."}, "notes": ["The slopes leave out spin–orbit coupling, which can change them.", "The remaining notes are on the crystal's structure and ground state.", "The gap of a halide in r²SCAN+rVV10 is typically 25 to 35% too narrow, by our tests.", "With spin–orbit coupling a gap in r²SCAN+rVV10 is usually too narrow, so it needn't be nearer the real one than the gap without."], "caution": "Some of these results are doubtful; see the notes after them.", "values": {"gap_slope_with_pressure_meV_per_GPa": -66.4, "gap_slope_with_log_volume_eV": 0.98, "least_direct_gap_slope_with_log_volume_eV": 1.14, "hydrostatic_bulk_modulus_GPa": 14.8}, "structure": {"cell": {"a": 8.174, "c": 10.544}, "sites": [["Rb", "4d", 0, 0.5, 0.25], ["Zr", "2a", 0, 0, 0], ["I", "8h", 0.249, 0.249, 0], ["Br", "4e", 0, 0, 0.246]], "relaxed_in": "r²SCAN+rVV10", "starting_structure": "a calculated one, made by putting other elements into a structure from the Materials Project or the Crystallography Open Database and relaxing it with the learned potential PET-OMat"}, "ground_state": {"method": "r²SCAN+rVV10", "program": "dft", "energy_above_hull_meV_per_atom": 8, "band_gap_eV": 2.04, "band_gap_with_spin_orbit_eV": 1.89, "magnetic_order": "none"}, "notes_on_the_results": {"notes": ["With 2% less and more volume (steps of 0.02 in ln V), and the shape and atoms relaxed, the pressure changes by +0.32 and −0.27 GPa, which is a bulk modulus of 14.8 GPa. Each 1% of volume changes a by 0.29% and c by 0.42%.", "The r²SCAN+rVV10 gap changes by −20 meV when squeezed and by +20 meV when stretched, so dE/d ln V is 0.98 eV and dE/dP is −66.4 meV per GPa.", "The least direct gap changes by −23 meV when squeezed and by +23 meV when stretched, so its dE/d ln V is 1.14 eV and its dE/dP is −77.2 meV per GPa.", "A small strain leads to a lower energy, so the structure may be unstable, and these results are for it with its symmetry kept.", "A slope of under 1 eV in the volume is within the method's error, so even its sign is unsure.", "The remaining notes are on the crystal's structure and ground state.", "Another structure of this formula, one from Alexandria in space group C2/m, lies 6 meV per atom below the crystal."]}, "run_times": {"this_property": ["r²SCAN+rVV10 relaxation in a fixed cell, 7 runs (9 atoms, 5×5×5 k-mesh): from 6 s (1 step) to 26 s (3 steps) on 16 vCPUs (Intel Xeon), summing to 81 s.", "r²SCAN+rVV10 single point with band energies, 3 runs (9 atoms, 3×3×3 k-mesh, bands at 33 k-points): 13 s each on 4 vCPUs (Intel Xeon), summing to 39 s.", "Together these used 24 vCPU-minutes."]}}